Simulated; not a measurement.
{"formula": "Zr5PdBi3", "space_group": "P6_3/mcm", "property": "relaxed structure and formation energy", "method": {"name": "r²SCAN", "program": "dft", "known_error": "On compounds other than oxides and halides in our tests, it missed measured formation enthalpies by 0.06 eV per atom and volumes by 1.6% on average. Its competing phases and elements may have used any of our builds. Put on one zero, their energies agreed within 0.13 meV per atom in nine of ten, but about one magnetic run in fifty ended in another state."}, "notes": ["A learned potential took the relaxation's first steps, and DFT finished it. No distortion of lower symmetry was looked for, except any that an order of spins or orbitals brings, so the crystal may be unstable against one.", "The values with spin–orbit coupling rest on a further run, with no atom moved. All the others leave it out. In our tests on four compounds of Pb, formation energies lay 0.12 eV per atom below measured enthalpies on average without the coupling, and 0.03 below with it.", "The hull is built from a list of measured and predicted phases of these elements, in the same method. Most of those were relaxed by a learned potential and then loosely by DFT, which in a few left the potential's cell as it was.", "In our tests the cohesive energies of 22 transition metals missed by 0.4 eV per atom on average, and a compound carries its elements' errors in proportion.", "Without spin–orbit coupling, which lowers free atoms of Tl, Pb, Bi and Po, the cohesive energy is too high.", "The states at the Fermi level are averaged over about 0.1 eV.", "A label such as Zr1 counts that element's sites, in the structure's order.", "The formation energy is relative to ω-Zr (lower in r²SCAN than its usual form), fcc Pd (ferromagnetic in r²SCAN, unlike the real metal; the moments lower that metal by about 10 meV per Pd atom) and rhombohedral Bi.", "Our list of phases has no other structure of this formula, so none was compared."], "values": {"formation_energy_eV_per_atom": -0.549, "energy_above_hull_meV_per_atom": 0, "cohesive_energy_eV_per_atom": 4.93, "band_gap_eV": 0.0, "states_at_fermi_level_per_eV_per_atom": 0.62, "unenhanced_sommerfeld_coefficient_mJ_per_K2_per_mol_of_atoms": 1.46, "density_g_per_cm3": 9.84, "volume_Å3_per_atom": 22.31, "magnetic_order": "none", "formation_energy_with_spin_orbit_eV_per_atom": -0.513, "band_gap_with_spin_orbit_eV": 0.0, "states_at_fermi_level_with_spin_orbit_per_eV_per_atom": 0.63, "dimensions_of_bonding": 3, "is_polar": false, "nearest_neighbours_Å": {"Zr–Pd": 2.78, "Zr–Zr": 2.96, "Zr–Bi": 3.02}, "neighbours": {"Zr1": "8 Zr (2 at 2.96 and 6 at 3.60 Å) and 6 Bi at 3.13 Å", "Zr2": "2 Pd at 2.78 Å, 5 Bi (2 at 3.02, 1 at 3.09 and 2 at 3.14 Å) and 8 Zr (4 at 3.60 and 4 at 3.78 Å)", "Pd": "6 Zr at 2.78 Å and 2 Pd at 2.96 Å", "Bi": "9 Zr at 3.02 to 3.14 Å and 2 Bi at 3.60 Å"}, "shortest_distances_of_other_pairs_Å": {"Pd–Bi": 3.71}, "lowest_mixture_of_other_formulas": [{"formula": "Zr10Bi7", "space_group": "P-31m", "share_of_atoms": 0.806, "formation_energy_eV_per_atom": -0.463, "structure_is_by_analogy": true}, {"formula": "Zr7Pd10", "space_group": "Cmce", "share_of_atoms": 0.188, "formation_energy_eV_per_atom": -0.75, "structure_is_by_analogy": true}, {"formula": "Zr6PdBi2", "space_group": "P-62m", "share_of_atoms": 0.006, "formation_energy_eV_per_atom": -0.471, "structure_is_by_analogy": true}], "energy_above_that_mixture_meV_per_atom": -32}, "structure": {"cell": {"a": 8.853, "c": 5.917}, "sites": [["Zr", "4d", "1/3", "2/3", 0], ["Zr", "6g", 0.2664, 0, 0.25], ["Pd", "2b", 0, 0, 0], ["Bi", "6g", 0.6159, 0, 0.25]], "relaxed_in": "r²SCAN", "before_relaxation": {"source": "a guess, made by putting other elements into another crystal's structure, and relaxing or resizing it with learned potentials", "space_group": "P6_3/mcm", "cell": {"a": 8.843, "c": 5.941}, "sites": [["Zr", "4d", "1/3", "2/3", 0], ["Zr", "6g", 0.2666, 0, 0.25], ["Pd", "2b", 0, 0, 0], ["Bi", "6g", 0.6144, 0, 0.25]]}}, "notes_on_the_results": {"notes": ["The relaxed crystal is itself among the listed phases, one built by analogy with a form of Zr₅NiSb₃.", "No lower state came from starting with parallel or opposed spins. The first, coarse run had moments, which died in the relaxation."]}, "run_times": {"relaxation_and_ground_state": ["The learned potential PET-MAD, first guess at the structure, which DFT may not use (18 atoms): 18 s on 4 vCPUs (AMD EPYC).", "r²SCAN single point, 6 runs (18 atoms): from 41 s (96 k-points, light settings) to 95 s (96 k-points, spin-polarised, light settings) on 4 vCPUs (Intel Xeon), summing to 6.2 min.", "r²SCAN single point, 5 runs (18 atoms): from 15 s (324 k-points) to 38 s (96 k-points, spin-polarised, light settings) on 16 vCPUs (Intel Xeon), summing to 1.9 min.", "r²SCAN relaxation, 2 runs (18 atoms, 175 k-points, spin-polarised, 4 steps): 38 to 61 s each on 16 vCPUs (Intel Xeon).", "r²SCAN single point with band energies (18 atoms, 175 k-points, bands at 78 k-points): 11 s on 16 vCPUs (AMD EPYC).", "r²SCAN single point with density of states (18 atoms, 80 k-points, 640-point k-mesh for the density of states): 24 s on 16 vCPUs (Intel Xeon).", "r²SCAN+SOC single point with density of states (18 atoms, 80 k-points, 640-point k-mesh for the density of states): 33 s on 16 vCPUs (AMD EPYC).", "Together these used 1.7 vCPU-hours."]}}